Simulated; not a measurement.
{"formula": "FeRhPtCu", "space_group": "F-43m", "property": "magnetocrystalline anisotropy and orbital moments", "method": {"name": "r²SCAN with spin–orbit coupling, by second variation with a local stand-in for r²SCAN's exchange–correlation kernel in the spins' response", "program": "dft", "known_error": "We haven't tested its orbital moments against measurements."}, "notes": ["Orbital moments are means over a site's atoms, within atomic spheres, in second variation, and positive where parallel to the atom's spin.", "The finest k-mesh has 729 points, with 43 empty bands and a smearing of 0.1 eV.", "The remaining notes are on the crystal's structure and ground state.", "r²SCAN puts the magnetic metals Cr, Fe and Co too low in energy beside many of their compounds, so one that has been made can seem unstable, most of all where that element is among its competing phases.", "The magnetic orders were compared without spin–orbit coupling, which is strong on Rh, and can change which is lowest.", "r²SCAN can give a metal moments that are too large, or that the real one lacks, and can choose the wrong order."], "structure": {"cell": {"a": 5.971}, "sites": [["Fe", "4a", 0, 0, 0], ["Rh", "4c", 0.25, 0.25, 0.25], ["Pt", "4d", 0.75, 0.75, 0.75], ["Cu", "4b", 0.5, 0.5, 0.5]], "relaxed_in": "r²SCAN", "starting_structure": "a calculated one from the Alexandria database"}, "values": {"anisotropy_constant_MJ_per_m3": null, "spin_magnetisation_T": 0.97, "orbital_moments_μB": {"spins along a": {"Fe": 0.055, "Rh": 0.005, "Pt": 0.079}}}, "ground_state": {"method": "r²SCAN", "program": "dft", "energy_above_hull_meV_per_atom": 8, "magnetic_order": "ferromagnetic"}, "notes_on_the_results": {"notes": ["Spin–orbit coupling is added to the collinear state by second variation. In r²SCAN the spin moments within atomic spheres are Fe 3.40, Rh 0.80, Pt 0.41 μB.", "The crystal and its order are cubic, so to second order in the coupling no direction is favoured. The fourth-order constant that is left isn't calculated. In a metal it is usually some hundredths of a MJ/m³, but can be much more where an atom has a large orbital moment."]}, "run_times": {"this_property": ["r²SCAN single point with force-theorem magnetic anisotropy (4 atoms, 9×9×9 k-mesh, spin-polarised): 33 s on 4 vCPUs (AMD EPYC)."]}}